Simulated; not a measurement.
{"capacitor": "A film of tetragonal (P4mm) PbTiO₃ (001), 17 cation planes thick, ending in TiO₂, at the polar bulk's lattice, between SrO-ended SrRuO₃(001) electrodes, with Hf in place of all the outermost cations at the top face", "model": "It's a periodic stack at 0 K, which starts as one domain with abrupt, coherent interfaces, though the search may move their outermost anions. One slab of the electrode joins the film's top to the next image's bottom, which shorts the capacitor. The cell's area is 15.0 Å², each plane has 1 of the film's cations, and the electrodes are strained onto it. All but three planes at each face of the film move sideways as one, so in its middle the octahedra can't tilt, nor the film polarise in its plane. Each electrode is centred on the fourfold axis of a simple perovskite's cell, and the stack is held to whatever symmetry it has.", "method": "Plane-wave PAW DFT in VASP 6.6.1 at 520 eV, with 6 irreducible k-points, Gaussian smearing of 0.15 eV and no spin. For each face the learned potential PET-MAD proposed structures, from the registries that keep a simple perovskite's fourfold axis, at one orientation of the electrode. The whole stack's atoms and its third cell vector were then relaxed in r²SCAN+rVV10, with PET-MAD proposing the steps. Every other method is a single point on that structure. A barrier is the distance from the Fermi level to the film's band edge, extrapolated to its outermost cations along the straight line of the electrostatic potential at its middle's atoms, whose slope is the field. In a polar (001) fluorite that line is fitted with a tail from each face, which falls to 31% a plane, so its field is the one that the middle would have without the faces' distortions. r²SCAN+rVV10's edges are those of a crystal that repeats the film's middle, on a Γ-centred mesh and without spin–orbit coupling. Each other method's edges are those, moved by its difference from r²SCAN+rVV10 in the bulk. r²SCAN+rVV10, PBEsol, LDA and RPBE, whose gaps are too small, are each self-consistent in the whole stack, as is TASK, whose gap is wider. The values with HSE06's edges keep r²SCAN+rVV10's potential and Fermi level in the stack. HSE06's shift of the bulk's edges is calculated with the PAW file Pb_d, and everything else with Pb_d_GW. The polarisation is the Berry phase of the crystal that repeats the middle, and the displacement field adds the electrons' response to the film's field, by PBEsol's optical permittivity. A layer's offset is null where it lacks a fifth or more of the bulk's anions. A contact is a pair within 1.2 times the sum of its covalent radii, and isn't a bond where anions lie between two metals.", "known_errors": "These ideal interfaces miss our marks against measured ones, which are rough, oxidised and full of defects. Our 52 barriers with HSE06's edges are a mean of 0.6 eV (28%) off, counting three that we couldn't calculate as wholly wrong, and their changes between electrodes 0.47 eV (94%), with 71% of signs right. In GaN the Fermi level always came out too near the valence band, by up to 1.2 eV. In our own tests, HSE06 in the whole stack differed from its edges alone by a mean of 0.15 eV, and by up to 0.7 (25%). An electrode twice as thick moved two stacks' barriers by up to 0.07 eV (3%), and Quantum ESPRESSO matched VASP's PBEsol barriers to a mean of 0.01 eV (under 1%). The barriers' changes on switching also miss our mark. Eight are a mean of 0.7 eV (130%) from measured ones, which is worse than guessing no change. SrRuO₃'s screening length on BaTiO₃ is 2.1 and 3.4 times two measured ones. An electrode twice as thick moved two stacks' changes by 0.05 eV (14 and 10%). The four built-in voltages that we checked against measurements were a mean of 1.3 V (about 190%) off, and two had the wrong sign. These energies have no measured values to be checked against. Faces of nearly the same energy can have very different barriers, and the search can miss a lower one. Between HfO₂, Hf₀.₅Zr₀.₅O₂ and ZrO₂ on one electrode, beyond the usual shift between those films, 30% of the barriers differed by over 0.25 eV (14% of their mean), and the worst by 2.5 eV, which can reverse the change on switching. So such a difference may come from the face that was found, and not from the film or electrode.", "numerical_checks": {"polarised_upwards": "The relaxation took 9 DFT points, and left a largest force of 0.047 eV/Å. A single point with spin ended with moments of up to 1.61 µB, on Ru, and an energy 0.759 eV a cell lower. A finer k-mesh moves PBEsol's barriers by up to 0.041 eV (2.4% of its gap), and the voltage across the film from -1.380 to -1.342 V (by 3%). Spin moves r²SCAN+rVV10's barriers by up to 0.229 eV (11.2% of its gap), and the voltage across the film from -1.492 to -1.330 V (by 11%).", "polarised_downwards": "The relaxation took 12 DFT points, and left a largest force of 0.019 eV/Å. A single point with spin ended with moments of up to 1.64 µB, on Ru, and an energy 0.813 eV a cell lower. A finer k-mesh moves PBEsol's barriers by up to 0.096 eV (5.7% of its gap), and the voltage across the film from 1.038 to 0.954 V (by 8%). Spin moves r²SCAN+rVV10's barriers by up to 0.212 eV (10.4% of its gap), and the voltage across the film from 1.327 to 1.078 V (by 19%)."}, "doubts": ["In the capacitor that it's compared with, spin moves r²SCAN+rVV10's barriers by up to 0.232 eV (11.3% of its gap), and the voltage across the film from -1.476 to -1.294 V (by 12%).", "Some of these results are doubtful; see the notes after them."], "the_film's_bulk": {"lattice": "stress-free", "atoms_in_its_cell": 5, "that_cell's_r²SCAN+rVV10_edges_A": [3.879, 3.879, 4.179], "angles_deg": [90.0, 90.0, 90.0], "gaps_eV": {"r²SCAN+rVV10": 2.04, "PBEsol": 1.7, "LDA": 1.64, "RPBE": 1.78, "TASK": 2.55, "HSE06": 2.94}, "the_polar_phase's_r²SCAN+rVV10_polarisation_across_the_film_uC_per_cm2": 91.8, "its_PBEsol_optical_permittivity": 6.77}, "the_electrodes": {"crystal": "cubic perovskite SrRuO₃", "face": "SrO-ended SrRuO₃(001)", "r²SCAN+rVV10_bulk_a_b_c_A": [3.919, 3.919, 3.919], "principal_strains_to_fit_the_film_percent": [-1.0, -1.0], "atomic_planes": 7, "atoms_in_its_first_plane": {"Sr": 1, "O": 1}}, "on_switching": {"about": "Each electrode keeps one registry in both polarities, but its bonding can change. The effective screening length is ε₀ times the barrier's change over the displacement field's, and is negative where that bonding outweighs the imperfect screening.", "the_bottom_electrode": {"electron_barrier_with_the_polarisation_pointing_away_less_towards_it_eV": {"the_methods_agree_in_sign": "yes", "PBEsol_on_a_finer_k-mesh": 1.5, "r²SCAN+rVV10_with_spin": 1.73}}, "the_top_electrode": {"electron_barrier_with_the_polarisation_pointing_away_less_towards_it_eV": {"the_methods_agree_in_sign": "yes", "PBEsol_on_a_finer_k-mesh": 0.8, "r²SCAN+rVV10_with_spin": 0.68}}, "built-in_voltage_as_the_top's_electron_barrier_less_the_bottom's_interpolated_to_no_displacement_field_V": {"the_methods_agree_in_sign": "yes"}, "mean_of_the_two_electron_barriers_upwards_less_downwards_eV": {"r²SCAN+rVV10": 0.58, "PBEsol": 0.39, "LDA": 0.36, "RPBE": 0.43, "TASK": 0.67, "the_methods_agree_in_sign": "yes"}, "energy_polarised_upwards_less_downwards_J_per_m2": {"r²SCAN+rVV10": 0.36, "PBEsol": 0.38, "LDA": 0.44, "RPBE": 0.27, "the_methods_agree_in_sign": "yes", "PBEsol_on_a_finer_k-mesh": 0.39, "r²SCAN+rVV10_with_spin": 0.42}, "r²SCAN+rVV10_voltage_on_the_top_electrode_that_would_make_both_equally_stable_to_first_order_V": -0.31}, "what_the_change_does": {"about": "These are against the same capacitor with no change. The changed face was searched afresh, so they include any change in its reconstruction or registry, which can outweigh a small change's own effect.", "without_the_change": "It stays polar, with 50% of the bulk's polarisation across its middle.", "polarised_upwards": {"outcome": "It stays polar, with 65% of the bulk's polarisation across its middle.", "shift_of_the_top's_electron_barrier_eV": {"r²SCAN+rVV10": 0.19, "PBEsol": 0.07, "LDA": 0.04, "RPBE": 0.11, "TASK": 0.21, "the_methods_agree_in_sign": "too close to tell"}}, "polarised_downwards": {"outcome": "It stays polar, with 69% of the bulk's polarisation across its middle.", "shift_of_the_top's_electron_barrier_eV": {"the_methods_agree_in_sign": "yes"}}}, "polarised_upwards": {"outcome": "It stays polar, with 65% of the bulk's polarisation across its middle.", "between_the_outermost_cation_planes_A": 32.55, "barriers_at_the_bottom_and_top_eV": {"HSE06's edges on r²SCAN+rVV10's line-up": {"for_electrons": [2.2, 0.71], "for_holes": [0.65, 2.14]}, "r²SCAN+rVV10": {"for_electrons": [1.68, 0.19], "for_holes": [0.28, 1.77]}, "PBEsol": {"for_electrons": [1.3, -0.08], "for_holes": [0.31, 1.69]}, "LDA": {"for_electrons": [1.24, -0.14], "for_holes": [0.31, 1.69]}, "RPBE": {"for_electrons": [1.38, -0.01], "for_holes": [0.32, 1.7]}, "TASK": {"for_electrons": [1.95, 0.3], "for_holes": [0.51, 2.17]}, "PBEsol_on_a_finer_k-mesh": {"for_electrons": [1.3, -0.04], "for_holes": [0.31, 1.65]}, "r²SCAN+rVV10_with_spin": {"for_electrons": [1.45, 0.12], "for_holes": [0.51, 1.84]}}, "upward_field_in_the_film_MV_per_cm": {"r²SCAN+rVV10": -4.6, "PBEsol": -4.2, "LDA": -4.2, "RPBE": -4.2, "TASK": -5.1}, "r²SCAN+rVV10_in_the_middle": {"upward_polarisation_of_its_structure_at_no_field_uC_per_cm2": 59.5, "upward_displacement_field_uC_per_cm2": 56.8, "strain_across_the_film_percent": -3.2}, "r²SCAN+rVV10_cation_planes_from_the_bottom": {"height_A": [0.0, 2.08, 4.04, 6.14, 8.09, 10.19, 12.14, 14.23, 16.18, 18.27, 20.23, 22.32, 24.27, 26.36, 28.31, 30.38, 32.55], "cations'_offset_above_their_layer's_anions_A": [0.23, 0.26, 0.22, 0.26, 0.22, 0.26, 0.22, 0.26, 0.22, 0.26, 0.22, 0.26, 0.22, 0.26, 0.22, 0.24, 0.38], "that_offset_in_the_bulk_A": [0.34, 0.47, 0.34, 0.47, 0.34, 0.47, 0.34, 0.47, 0.34, 0.47, 0.34, 0.47, 0.34, 0.47, 0.34, 0.47, 0.34], "states_at_the_Fermi_level_per_eV_and_cation": [0.011, 0.0023, 0.00026, 8.8e-05, 1.2e-05, 2.7e-06, 6.2e-07, 2.3e-07, 1.3e-07, 2.9e-08, 8.8e-07, 2e-07, 1.5e-05, 1.1e-05, 0.00034, 0.00075, 0.0085], "cations'_mean_Bader_charge_e": [2.3, 1.44, 2.31, 1.44, 2.31, 1.44, 2.31, 1.44, 2.31, 1.44, 2.31, 1.44, 2.31, 1.44, 2.31, 1.44, 2.56]}, "r²SCAN+rVV10_interfaces": {"bottom": {"outermost_cations_to_the_electrode's_first_plane_A": 2.07, "that_plane's_buckling_A": 0.24, "outermost_non-metals'_heights_beyond_those_cations_A": {"O": [0.23, 0.23]}, "contacts_from_the_film_to_the_electrode": [{"pair": "Ti–O", "per_nm2": 6.6, "shortest_and_mean_A": [2.19, 2.19]}, {"pair": "O–Sr", "per_nm2": 26.6, "shortest_and_mean_A": [2.59, 2.59]}, {"pair": "Ti–Sr", "per_nm2": 26.6, "shortest_and_mean_A": [3.36, 3.36]}, {"pair": "Pb–Sr", "per_nm2": 6.6, "shortest_and_mean_A": [4.03, 4.03]}], "Bader_charge_of_the_electrode's_nearer_half_e_per_nm2": 2.4, "outermost_non-metals'_mean_Bader_charges_e": {"O": -1.29}, "search": "Of 2 structures relaxed on PET-MAD, no other was distinct and low enough to try in DFT."}, "top": {"outermost_cations_to_the_electrode's_first_plane_A": 2.19, "that_plane's_buckling_A": 0.4, "outermost_non-metals'_heights_beyond_those_cations_A": {"O": [-0.38, -0.38]}, "contacts_from_the_film_to_the_electrode": [{"pair": "Hf–O", "per_nm2": 6.6, "shortest_and_mean_A": [1.99, 1.99]}, {"pair": "Hf–Sr", "per_nm2": 26.6, "shortest_and_mean_A": [3.64, 3.64]}], "Bader_charge_of_the_electrode's_nearer_half_e_per_nm2": -1.26, "outermost_non-metals'_mean_Bader_charges_e": {"O": -1.34}, "search": "Of 2 structures relaxed on PET-MAD, no other was distinct and low enough to try in DFT."}}, "r²SCAN+rVV10_structure": {"formula": "Ti8O36Pb8Hf1Sr4Ru3", "cell_A": [[3.879, 0.0, 0.0], [0.0, 3.879, 0.0], [0.0, 0.0, 48.89]], "atoms_x_y_z_A": "O 1.94 1.94 -6.20; Sr 0.00 0.00 -6.11; O 0.00 1.94 -4.20; O 1.94 0.00 -4.20; Ru 1.94 1.94 -4.10; O 1.94 1.94 -2.19; Sr 0.00 0.00 -1.95; O 1.94 0.00 -0.23; O 0.00 1.94 -0.23; Ti 1.94 1.94 0.00; O 1.94 1.94 1.83; Pb 0.00 0.00 2.08; O 1.94 0.00 3.82; O 0.00 1.94 3.82; Ti 1.94 1.94 4.04; O 1.94 1.94 5.87; Pb 0.00 0.00 6.14; O 1.94 0.00 7.87; O 0.00 1.94 7.87; Ti 1.94 1.94 8.09; O 1.94 1.94 9.92; Pb 0.00 0.00 10.19; O 1.94 0.00 11.92; O 0.00 1.94 11.92; Ti 1.94 1.94 12.14; O 1.94 1.94 13.97; Pb 0.00 0.00 14.23; O 1.94 0.00 15.96; O 0.00 1.94 15.96; Ti 1.94 1.94 16.18; O 1.94 1.94 18.01; Pb 0.00 0.00 18.27; O 1.94 0.00 20.01; O 0.00 1.94 20.01; Ti 1.94 1.94 20.23; O 1.94 1.94 22.06; Pb 0.00 0.00 22.32; O 1.94 0.00 24.05; O 0.00 1.94 24.05; Ti 1.94 1.94 24.27; O 1.94 1.94 26.10; Pb 0.00 0.00 26.36; O 1.94 0.00 28.10; O 0.00 1.94 28.10; Ti 1.94 1.94 28.31; O 1.94 1.94 30.14; Pb 0.00 0.00 30.38; O 1.94 0.00 32.16; O 0.00 1.94 32.16; Hf 1.94 1.94 32.55; O 1.94 1.94 34.54; Sr 0.00 0.00 34.94; O 0.00 1.94 36.59; O 1.94 0.00 36.59; Ru 1.94 1.94 36.69; O 1.94 1.94 38.67; Sr 0.00 0.00 38.78; O 0.00 1.94 40.68; O 1.94 0.00 40.68; Ru 1.94 1.94 40.72"}}, "polarised_downwards": {"outcome": "It stays polar, with 69% of the bulk's polarisation across its middle.", "between_the_outermost_cation_planes_A": 32.51, "barriers_at_the_bottom_and_top_eV": {"HSE06's edges on r²SCAN+rVV10's line-up": {"for_electrons": [1.54], "for_holes": [1.32]}, "r²SCAN+rVV10": {"for_electrons": [-0.31, 1.01], "for_holes": [2.28, 0.95]}, "PBEsol": {"for_electrons": [-0.3, 0.74], "for_holes": [1.91, 0.87]}, "LDA": {"for_electrons": [-0.3, 0.69], "for_holes": [1.86, 0.87]}, "RPBE": {"for_electrons": [-0.29, 0.8], "for_holes": [2.0, 0.9]}, "TASK": {"for_electrons": [-0.32, 1.22], "for_holes": [2.79, 1.25]}, "PBEsol_on_a_finer_k-mesh": {"for_electrons": [-0.2, 0.75], "for_holes": [1.82, 0.86]}, "r²SCAN+rVV10_with_spin": {"for_electrons": [-0.28, 0.8], "for_holes": [2.24, 1.16]}}, "r²SCAN+rVV10_in_the_middle": {"upward_polarisation_of_its_structure_at_no_field_uC_per_cm2": -63.0, "upward_displacement_field_uC_per_cm2": -60.5, "strain_across_the_film_percent": -3.1}, "r²SCAN+rVV10_cation_planes_from_the_bottom": {"height_A": [0.0, 1.92, 4.03, 5.96, 8.06, 10.01, 12.11, 14.05, 16.16, 18.1, 20.21, 22.15, 24.26, 26.19, 28.33, 30.2, 32.51], "cations'_offset_above_their_layer's_anions_A": [-0.18, -0.27, -0.22, -0.28, -0.23, -0.28, -0.23, -0.28, -0.23, -0.28, -0.23, -0.28, -0.23, -0.29, -0.21, -0.29, -0.44], "that_offset_in_the_bulk_A": [-0.34, -0.47, -0.34, -0.47, -0.34, -0.47, -0.34, -0.47, -0.34, -0.47, -0.34, -0.47, -0.34, -0.47, -0.34, -0.47, -0.34], "states_at_the_Fermi_level_per_eV_and_cation": [0.17, 0.0034, 0.22, 0.0017, 0.027, 0.0003, 0.00026, 3.1e-05, 4.9e-06, 3.7e-06, 6.4e-07, 1.3e-06, 5.4e-06, 3.2e-05, 0.00015, 0.00096, 0.0095], "cations'_mean_Bader_charge_e": [2.28, 1.43, 2.3, 1.43, 2.31, 1.44, 2.31, 1.44, 2.31, 1.44, 2.31, 1.44, 2.31, 1.44, 2.32, 1.38, 2.58]}, "r²SCAN+rVV10_interfaces": {"bottom": {"outermost_cations_to_the_electrode's_first_plane_A": 1.94, "that_plane's_buckling_A": 0.26, "outermost_non-metals'_heights_beyond_those_cations_A": {"O": [-0.18, -0.18]}, "contacts_from_the_film_to_the_electrode": [{"pair": "Ti–O", "per_nm2": 6.6, "shortest_and_mean_A": [1.81, 1.81]}, {"pair": "O–Sr", "per_nm2": 26.6, "shortest_and_mean_A": [2.97, 2.97]}, {"pair": "Ti–Sr", "per_nm2": 26.6, "shortest_and_mean_A": [3.44, 3.44]}, {"pair": "Pb–Sr", "per_nm2": 6.6, "shortest_and_mean_A": [3.99, 3.99]}], "Bader_charge_of_the_electrode's_nearer_half_e_per_nm2": 0.04, "outermost_non-metals'_mean_Bader_charges_e": {"O": -1.29}, "search": "Of 2 structures relaxed on PET-MAD, no other was distinct and low enough to try in DFT."}, "top": {"outermost_cations_to_the_electrode's_first_plane_A": 2.28, "that_plane's_buckling_A": 0.23, "outermost_non-metals'_heights_beyond_those_cations_A": {"O": [0.44, 0.44]}, "contacts_from_the_film_to_the_electrode": [{"pair": "Hf–O", "per_nm2": 6.6, "shortest_and_mean_A": [2.4, 2.4]}, {"pair": "O–Sr", "per_nm2": 26.6, "shortest_and_mean_A": [2.6, 2.6]}, {"pair": "Hf–Sr", "per_nm2": 26.6, "shortest_and_mean_A": [3.5, 3.5]}], "Bader_charge_of_the_electrode's_nearer_half_e_per_nm2": 2.58, "outermost_non-metals'_mean_Bader_charges_e": {"O": -1.34}, "search": "Of 2 structures relaxed on PET-MAD, no other was distinct and low enough to try in DFT."}}, "r²SCAN+rVV10_structure": {"formula": "Hf1O36Pb8Ti8Sr4Ru3", "cell_A": [[3.879, 0.0, 0.0], [0.0, 3.879, 0.0], [0.0, 0.0, 48.786]], "atoms_x_y_z_A": "Ru 1.94 1.94 -7.92; O 0.00 1.94 -7.87; O 1.94 0.00 -7.87; Sr 0.00 0.00 -5.96; O 1.94 1.94 -5.86; Ru 1.94 1.94 -3.89; O 0.00 1.94 -3.79; O 1.94 0.00 -3.79; Sr 0.00 0.00 -2.07; O 1.94 1.94 -1.81; Ti 1.94 1.94 0.00; O 1.94 0.00 0.18; O 0.00 1.94 0.18; Pb 0.00 0.00 1.92; O 1.94 1.94 2.19; Ti 1.94 1.94 4.03; O 1.94 0.00 4.25; O 0.00 1.94 4.25; Pb 0.00 0.00 5.96; O 1.94 1.94 6.24; Ti 1.94 1.94 8.06; O 1.94 0.00 8.29; O 0.00 1.94 8.29; Pb 0.00 0.00 10.01; O 1.94 1.94 10.29; Ti 1.94 1.94 12.11; O 1.94 0.00 12.34; O 0.00 1.94 12.34; Pb 0.00 0.00 14.05; O 1.94 1.94 14.33; Ti 1.94 1.94 16.16; O 1.94 0.00 16.39; O 0.00 1.94 16.39; Pb 0.00 0.00 18.10; O 1.94 1.94 18.39; Ti 1.94 1.94 20.21; O 1.94 0.00 20.44; O 0.00 1.94 20.44; Pb 0.00 0.00 22.15; O 1.94 1.94 22.43; Ti 1.94 1.94 24.26; O 1.94 0.00 24.49; O 0.00 1.94 24.49; Pb 0.00 0.00 26.19; O 1.94 1.94 26.49; Ti 1.94 1.94 28.33; O 1.94 0.00 28.53; O 0.00 1.94 28.53; Pb 0.00 0.00 30.20; O 1.94 1.94 30.50; Hf 1.94 1.94 32.51; O 1.94 0.00 32.96; O 0.00 1.94 32.96; Sr 0.00 0.00 34.68; O 1.94 1.94 34.91; Ru 1.94 1.94 36.82; O 0.00 1.94 36.91; O 1.94 0.00 36.91; Sr 0.00 0.00 38.82; O 1.94 1.94 38.91"}}, "notes_on_the_results": {"doubts": ["With the film polarised upwards, spin moves r²SCAN+rVV10's barriers by up to 0.229 eV (11.2% of its gap), and the voltage across the film from -1.492 to -1.330 V (by 11%).", "With the film polarised upwards, in r²SCAN+rVV10 a band edge at a face is within 0.3 eV of the Fermi level or past it, so carriers may spill into the film and screen it more than they would with the true gap.", "With the film polarised downwards, spin moves r²SCAN+rVV10's barriers by up to 0.212 eV (10.4% of its gap), and the voltage across the film from 1.327 to 1.078 V (by 19%).", "With the film polarised downwards, in r²SCAN+rVV10 a band edge at a face is past the Fermi level, so carriers have spilled into the film. ", "In the capacitor that it's compared with, in r²SCAN+rVV10 a band edge at a face is within 0.3 eV of the Fermi level or past it, so carriers may spill into the film and screen it more than they would with the true gap."]}, "run_times": ["r²SCAN+rVV10 relaxation of the film's bulk crystal in VASP (5 atoms): 538 s on 32 vCPUs (AMD EPYC).", "r²SCAN+rVV10, PBEsol, LDA, RPBE, TASK band edges of the film's bulk crystal in VASP (5 atoms): 48 s on 32 vCPUs (AMD EPYC).", "r²SCAN+rVV10, HSE06 band edges of the film's bulk crystal in VASP (5 atoms): 689 s on 32 vCPUs (AMD EPYC).", "r²SCAN+rVV10 Berry phases and PBEsol optical permittivity of the film's bulk crystal in VASP (5 atoms): 880 s on 32 vCPUs (AMD EPYC).", "r²SCAN+rVV10 relaxation of an electrode's bulk crystal in VASP (5 atoms): 482 s on 16 vCPUs (AMD EPYC).", "search for an interface's structure with the learned potential PET-MAD, 4 runs (35 atoms): 32 to 52 s each on 8 vCPUs (AMD EPYC, Intel Xeon).", "first relaxation of a capacitor with the learned potential PET-MAD, 3 runs (60 atoms): 13 to 23 s each on 8 vCPUs (AMD EPYC, Intel Xeon).", "r²SCAN+rVV10 relaxation of a capacitor in VASP, with steps from PET-MAD, 4 runs (60 atoms): 1,883 to 2,902 s each on 32 vCPUs (AMD EPYC).", "r²SCAN+rVV10 single point of a capacitor in VASP, with Bader charges by critic2, 4 runs (60 atoms): 418 to 500 s each on 32 vCPUs (AMD EPYC).", "PBEsol, LDA, RPBE single points of a capacitor in VASP, 3 runs (60 atoms): 417 to 468 s each on 32 vCPUs (AMD EPYC, Intel Xeon).", "PBEsol single point of a capacitor in VASP, 3 runs (60 atoms): 405 to 516 s each on 32 vCPUs (AMD EPYC).", "r²SCAN+rVV10 single point of a capacitor with spin in VASP, 3 runs (60 atoms): 1,448 to 1,551 s each on 32 vCPUs (AMD EPYC, Intel Xeon).", "TASK single point of a capacitor in VASP, 3 runs (60 atoms): 376 to 393 s each on 32 vCPUs (AMD EPYC, Intel Xeon).", "r²SCAN+rVV10 band edges and Berry phase of a crystal that repeats the film's middle in VASP, 3 runs (5 atoms): 102 to 115 s each on 32 vCPUs (AMD EPYC, Intel Xeon)."]}